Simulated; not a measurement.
{"fragment": "Al(hfac)(CH3)2", "formula": "AlC7H7O2F6", "abbreviations": {"hfac": "hexafluoroacetylacetonate, C5HO2F6"}, "face": "θ-CuAl₂(101)", "about": "Part of a network of reactions for the thermal atomic layer deposition of CuAl2 on itself. The slab was cut from the crystal at rev-vdW-DF2's lattice (a = 6.044, c = 4.870 Å), and is 6.3 Å thick, with its lowest 42% of atoms held and Al and Cu outermost. In rev-vdW-DF2 its surface energy is 20% above that of the lowest face that was tried, (001), at chemical potentials midway between those of the film's equilibria with its two neighbouring solids. In rev-vdW-DF2's tests of this slab with Cl, CO and an adatom, a finer k-mesh than the energies' moved an energy of adsorption by up to 0.03 eV (2.5%), a wider cell (where the site was the same) by 0.01 eV (1.1%), and more held layers by 0.11 eV (10.4%), where the percentages are of those energies' mean size. By rev-vdW-DF2's static energies this ending would take up more Al even at the film's Al-poor limit, so a lone fragment here binds to a face that would probably be partly covered. The film is taken to be this form of the crystal, though it may grow in another, or be amorphous.", "method": "Plane-wave PAW DFT. rev-vdW-DF2 made the structures and vibrations, from starts that learned potentials proposed, and r²SCAN+rVV10, optB88-vdW and RPBE are single points on those structures. optB88-vdW is close kin to rev-vdW-DF2, so their agreement shows little, and RPBE has no dispersion, so it binds large fragments too weakly. A star marks what is adsorbed. Each fragment is alone in its cell on a clean face, where a film that grows is crowded and rough. Energies are electronic, with no zero-point energy unless they say so. The slab is Al64Cu32, with its lowest 40 atoms held, in a cell of 1.88 nm² by 25 Å, with a dipole correction. Its k-mesh is 2×2 shifted for structures and 2×2 shifted for energies, which are extrapolated from a Gaussian smearing of 0.2 eV. Each energy had a search for lower electronic states. rev-vdW-DF2's also tested for a magnet, and the other methods have spin only where it found one. Free molecules and solids were relaxed in rev-vdW-DF2 too, in cells and meshes of their own, and each method has one cutoff for them and the slab. Atoms count as bonded within 1.22 times the sum of their covalent radii plus 0.1 Å, and hollows of different stacking aren't told apart. Wavenumbers are with the slab held still, so by the reduced mass the stretch of a bond to one of its atoms is too low, by up to about half where that atom is much the lighter.", "search": "The learned potential PET-MAD relaxed 112 starts, which were made by docking it at random sites. It then tried 96 changes to the lowest. Another learned potential relaxed 144 more starts. DFT relaxed 4 of the proposed structures.", "known_errors": ["Against 9 binding energies of H, O and small molecules on Ru, Rh and Ir, derived from measurements, the mean absolute error was 0.33 eV (29% of the mean size) in rev-vdW-DF2, 0.49 (43%) in r²SCAN+rVV10, 0.33 (29%) in optB88-vdW and 0.29 (25%) in RPBE. In rev-vdW-DF2, all of them were too strong. RPBE's error is mostly that of NH₃ and two alkanes, which it binds too weakly or not at all. In rev-vdW-DF2, 7 differences between them of over 0.2 eV (0.61 on average) were 25% off, and 100% had the right sign. So rev-vdW-DF2 missed our pass mark (0.2 eV and 25%, with differences under 50% off and 85% right in sign). Trends between faces are barely tested. No measured case had a halogen, a precursor or a large ligand, or was on Mo or a compound.", "In all 26 whole reactions that were checked against tabulated enthalpies (of metal halides, carbonyls and RuO₄), all four methods put the way from the gaseous precursor to the film too far uphill, by a mean 1.6 to 1.9 eV a molecule (47% to 57% of the mean size). Their spread doesn't show this error, and how it's shared among the steps is unknown.", "A random 75 early fragments were searched again, about three times as hard and from another seed. In rev-vdW-DF2 that found a state over 0.1 eV lower (3% of a mean formation energy) in 6 of them, by at most 0.8 eV. The larger ones among them had had about 50 to 65 starts on PET-MAD, where later ones have 112."], "first_starts_that_became_something_else_on_PET-MAD": {"Al(CF2C(O)CHC(CF3)O)(CH3)2* + F*": 20, "Al(hfac)(CH3)* + CH3*": 12, "Al(CF2C(O)CHC(CF3)O)(CH3)* + CH3* + F*": 5, "Al(CF3C(O)CHC(CF)O)(CH3)2* + 2 F*": 2, "others": 7}, "adsorption_energy_eV": {"reaction": "Al(hfac)(CH3)2(g) → Al(hfac)(CH3)2*", "rev-vdW-DF2": -1.76, "r²SCAN+rVV10": -2.02, "optB88-vdW": -1.98, "RPBE": 0.28, "range": "2.30 eV, 152% of their mean size (0.26 eV without RPBE)", "signs": "differ, but only by RPBE's"}, "formation_energy_eV": {"reaction": "Al(solid) + 7 CH4(g) + 2 H2O(g) + 6 HF(g) → Al(hfac)(CH3)2* + 15.5 H2(g)", "rev-vdW-DF2": 7.4, "r²SCAN+rVV10": 7.94, "optB88-vdW": 6.68, "RPBE": 11.33, "range": "4.65 eV, 56% of their mean size (1.26 eV without RPBE)", "signs": "agree"}, "desorption": {"about": "Whole, by detailed balance with an ideal gas, assuming that every collision sticks with no barrier, on 15 sites a nm². It may react sooner. The adsorbate's atoms vibrate harmonically on a rigid slab, with imaginary modes and those under 50 cm⁻¹ raised to that, which understates the entropy of what is loosely bound.", "°C": [200, 300, 400], "rev-vdW-DF2_zero_point_change_on_adsorbing_eV": -0.02, "free_energy_of_adsorption_at_10_Pa_eV": {"rev-vdW-DF2": [-0.18, 0.15, 0.47], "r²SCAN+rVV10": [-0.45, -0.12, 0.21], "optB88-vdW": [-0.4, -0.07, 0.25]}, "log10_rate_constant_per_s": {"rev-vdW-DF2": [1.8, 4.9, 7.2], "r²SCAN+rVV10": [-1.1, 2.6, 5.2], "optB88-vdW": [-0.6, 3.0, 5.5], "range": [2.9, 2.3, 2.0]}, "unbound_at_this_structure_or_too_weakly_bound_for_a_rate_in": ["RPBE"]}, "in_rev-vdW-DF2": {"bonded": "O to 1 Al (×2); C to 1 Cu", "bonds_to_the_slab_Å": {"O10–Al(s)": [1.91], "C14–Cu(s)": [2.1], "O15–Al(s)": [1.86]}, "own_bonds_Å": {"Al1–C2": 1.97, "Al1–C6": 1.95, "Al1–O10": 1.95, "O10–C11": 1.4, "C11–C12": 1.35, "C12–C14": 1.46, "Al1–O15": 1.89, "C14–O15": 1.47, "C14–C16": 1.52, "C16–F17": 1.37, "C16–F18": 1.36, "C16–F19": 1.36, "C11–C20": 1.5, "C20–F21": 1.35, "C20–F22": 1.37, "C20–F23": 1.36}, "bader_charge_e": -1.61, "bader_charges_e": {"Al1": 2.37, "C2": -0.73, "C6": -0.71, "O10": -1.42, "C11": 0.42, "C12": -0.02, "C14": 0.24, "O15": -1.4, "C16": 1.7, "F17": -0.66, "F18": -0.62, "F19": -0.65, "C20": 1.72, "F21": -0.64, "F22": -0.65, "F23": -0.61}, "work_function_eV": {"clean": 4.58, "with_it": 4.81}, "d_band_centre_of_the_bonded_atoms_when_clean_eV": -3.3, "largest_move_of_a_slab_atom_Å": 0.72, "wavenumbers_cm-1": "40 50 57 60 65 75 82 96 103 112 127 141 151 173 184 202 205 225 260 272 284 317 339 361 412 447 459 488 502 540 562 568 577 604 608 617 627 673 683 691 713 734 761 817 864 920 993 1031 1049 1076 1088 1137 1173 1179 1203 1255 1288 1374 1393 1404 1409 1591 2907 2929 2972 2987 2993 3041 3086", "poses_and_their_eV_above_it_on_the_structures_mesh": [["O to 1 Al (×2); C to 1 Cu", 0.0], ["O to 1 Al; C to 1 Cu", 0.5]], "structure_Å": "Al1 0.00 0.00 2.78; C2 -0.63 1.84 2.52; H3 -1.71 1.89 2.73; H4 -0.13 2.44 3.31; H5 -0.44 2.37 1.57; C6 0.15 -0.49 4.67; H7 -0.83 -0.37 5.16; H8 0.51 -1.50 4.90; H9 0.84 0.22 5.15; O10 -1.00 -1.39 1.83; C11 -0.43 -2.60 2.25; C12 0.91 -2.78 2.27; H13 1.27 -3.73 2.68; C14 1.94 -1.86 1.79; O15 1.54 -0.45 1.77; C16 3.21 -1.93 2.63; F17 4.19 -1.12 2.12; F18 3.03 -1.53 3.91; F19 3.71 -3.20 2.68; C20 -1.38 -3.50 2.97; F21 -0.90 -4.77 3.06; F22 -2.60 -3.55 2.37; F23 -1.62 -3.08 4.24; Al(s) -1.82 -1.31 0.11; Cu(s) 2.27 -2.49 -0.19; Al(s) 2.05 0.13 0.08"}, "doubts": ["Some of these results are doubtful; see the notes after them."], "notes_on_the_results": {"doubts": ["In DFT 1 of its 4 starts didn't stay whole, and the lowest of those became Al(hfac)(CH3)* + CH3*, so this minimum may be a high and short-lived one, whose energy is no guide to how strongly the face binds it."]}, "run_times": ["a search for a fragment's poses with the learned potential PET-MAD (119 atoms): 1,359 s on 16 vCPUs (Intel Xeon).", "relaxations with a learned potential, and not DFT (119 atoms): 51 s on one shared H100.", "rev-vdW-DF2 relaxation of a slab, 5 runs (96 to 119 atoms): 142 to 492 s each on 16 vCPUs (AMD EPYC, Intel Xeon).", "rev-vdW-DF2 single point on a slab, with a search for lower electronic states, 3 runs (96 to 119 atoms): 40 to 347 s each on 16 vCPUs (Intel Xeon).", "r²SCAN+rVV10 single point on a slab, with a search for lower electronic states, 2 runs (96 to 119 atoms): 136 to 306 s each on 16 vCPUs (Intel Xeon).", "optB88-vdW single point on a slab, with a search for lower electronic states, 2 runs (96 to 119 atoms): 31 to 106 s each on 16 vCPUs (AMD EPYC, Intel Xeon).", "RPBE single point on a slab, with a search for lower electronic states, 2 runs (96 to 119 atoms): 27 to 94 s each on 16 vCPUs (AMD EPYC, Intel Xeon).", "rev-vdW-DF2 force constants of an adsorbate by finite differences in the DFT code, 4 runs (119 atoms): 950 to 3,076 s each on 16 vCPUs (AMD EPYC, Intel Xeon)."]}